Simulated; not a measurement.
{"series": "Rh through openings in monolayer 1T-SnS₂", "what_changes": "the opening", "about": "These values are gathered from the members' own records, and the series may have further members that aren't given here. A pair of members is compared in the methods that have both. The methods disagree on it if two put it in opposite orders, each by more than any stated margin, and it's otherwise too close to tell if one is within that margin. Signs are counted likewise. A percentage is null where the mean size is within the margin. Agreement between methods doesn't show that they're right.", "quantities": [{"quantity": "the barrier for one neutral atom to pass through, from where it lands on the upper face (0 where it falls into the opening; a low one can hide a deep trap, as it leaves out the energy to get away), in eV", "methods_and_checks": ["Plane-wave PAW DFT in our DFT code, on a neutral, free-standing sheet. r²SCAN+rVV10 (in TaS₂ and NbS₂, rev-vdW-DF2) relaxed the minima and paths, which the learned potential PET-MAD-S 1.6 proposed, and the other functionals are single points at its structures. The barriers are unchecked, as we found no measured one for a metal's passage through a known opening. Against related measurements, mostly on supported sheets or bulk crystals, r²SCAN+rVV10 missed two of our marks. Taking a top under the free atom's energy plus 0.3 eV as passable, it gave 4 of 5 reported outcomes (3 of them inferred with DFT's help), but not the only one that was blocked, Au at bilayer silica. For K on graphene it gave a binding 46% (0.46 eV) stronger, and a height just over 7% lower, than those on graphite, against marks of 25% and 7%. It met our marks on 6 bond lengths in graphene's holes (1.2% off on average; 4 are EXAFS fits of N-doped carbon powders) and on adatoms' sites and magnetism (5 of 6 right, but not Co's site). The search can miss a lower path or minimum. A second one, with other random starts and twice the effort, moved 5 of 58 random cases' barriers by over 0.1 eV: one down by 0.4 eV (53%), and four up by 8 to 14%. Another learned potential led DFT to a barrier over 0.1 eV lower in 2 of 27 (by 4 to 5%), and to such a deeper minimum in 1 of 28 (by 7% of its binding). Cells about twice as large moved 10 barriers by 0.05 eV on average (1.5% of their mean, but 45% of the smallest), and their binding energies by up to 7%, though the cases that depend most on the k-mesh weren't among them. In 4 cases VASP, on the same structures, differed by up to 0.02 eV in the barrier (at most 8%) and up to 0.13 eV in the binding energy (29% of that one)."], "members": [{"member": "no defect", "r²SCAN+rVV10": 2.0, "HSE06+rVV10": 2.01, "rev-vdW-DF2": 1.97, "RPBE": 2.04}, {"member": "one S vacancy in the upper face", "note": "A trap lies on the path, out of which the atom has to climb about 1.5 eV in r²SCAN+rVV10, more than the barrier from above. On the way from below the atom meets a trap, out of which it has to climb about 2.3 eV in r²SCAN+rVV10, more than the barrier from that side.", "r²SCAN+rVV10": 1.19, "HSE06+rVV10": 1.0, "rev-vdW-DF2": 1.43, "RPBE": 1.55}, {"member": "two S vacancies, one in each face and as close as they can be", "r²SCAN+rVV10": 2.23, "HSE06+rVV10": 2.29, "rev-vdW-DF2": 2.01, "RPBE": 1.93}], "agreement": {"margin": 0.1, "all methods": {"on_each_member's_sign": {"agree": 3, "disagree": 0}, "on_each_pair's_order": {"agree": 2, "disagree": 1}}, "HSE06+rVV10 against r²SCAN+rVV10": {"on_each_member's_sign": {"agree": 3, "disagree": 0}, "on_each_pair's_order": {"agree": 3, "disagree": 0}, "mean_difference": -0.04, "mean_absolute_difference_as_percent_of_the_mean_size": 4.8, "mean_absolute_difference_in_changes_between_members_as_percent_of_their_mean_size": 24.0}, "rev-vdW-DF2 against r²SCAN+rVV10": {"on_each_member's_sign": {"agree": 3, "disagree": 0}, "on_each_pair's_order": {"agree": 2, "disagree": 0, "too_close_to_tell": 1}, "mean_difference": -0.00333, "mean_absolute_difference_as_percent_of_the_mean_size": 9.0, "mean_absolute_difference_in_changes_between_members_as_percent_of_their_mean_size": 44.2}, "RPBE against r²SCAN+rVV10": {"on_each_member's_sign": {"agree": 3, "disagree": 0}, "on_each_pair's_order": {"agree": 2, "disagree": 1}, "mean_difference": 0.0333, "mean_absolute_difference_as_percent_of_the_mean_size": 12.9, "mean_absolute_difference_in_changes_between_members_as_percent_of_their_mean_size": 63.5}}}, {"quantity": "the atom's binding energy in the deepest minimum that was found at the opening with the sheet's atoms in their places, from the free atom (positive where it binds), in eV", "methods_and_checks": ["Plane-wave PAW DFT in our DFT code, on a neutral, free-standing sheet. r²SCAN+rVV10 (in TaS₂ and NbS₂, rev-vdW-DF2) relaxed the minima and paths, which the learned potential PET-MAD-S 1.6 proposed, and the other functionals are single points at its structures. The barriers are unchecked, as we found no measured one for a metal's passage through a known opening. Against related measurements, mostly on supported sheets or bulk crystals, r²SCAN+rVV10 missed two of our marks. Taking a top under the free atom's energy plus 0.3 eV as passable, it gave 4 of 5 reported outcomes (3 of them inferred with DFT's help), but not the only one that was blocked, Au at bilayer silica. For K on graphene it gave a binding 46% (0.46 eV) stronger, and a height just over 7% lower, than those on graphite, against marks of 25% and 7%. It met our marks on 6 bond lengths in graphene's holes (1.2% off on average; 4 are EXAFS fits of N-doped carbon powders) and on adatoms' sites and magnetism (5 of 6 right, but not Co's site). The search can miss a lower path or minimum. A second one, with other random starts and twice the effort, moved 5 of 58 random cases' barriers by over 0.1 eV: one down by 0.4 eV (53%), and four up by 8 to 14%. Another learned potential led DFT to a barrier over 0.1 eV lower in 2 of 27 (by 4 to 5%), and to such a deeper minimum in 1 of 28 (by 7% of its binding). Cells about twice as large moved 10 barriers by 0.05 eV on average (1.5% of their mean, but 45% of the smallest), and their binding energies by up to 7%, though the cases that depend most on the k-mesh weren't among them. In 4 cases VASP, on the same structures, differed by up to 0.02 eV in the barrier (at most 8%) and up to 0.13 eV in the binding energy (29% of that one)."], "members": [{"member": "no defect", "r²SCAN+rVV10": 4.63, "HSE06+rVV10": 4.19, "rev-vdW-DF2": 5.13, "RPBE": 4.05}, {"member": "one S vacancy in the upper face", "r²SCAN+rVV10": 6.08, "HSE06+rVV10": 5.74, "rev-vdW-DF2": 6.29, "RPBE": 5.16}, {"member": "two S vacancies, one in each face and as close as they can be", "r²SCAN+rVV10": 6.11, "HSE06+rVV10": 5.79, "rev-vdW-DF2": 6.12, "RPBE": 5.04}], "agreement": {"margin": 0.1, "all methods": {"on_each_member's_sign": {"agree": 3, "disagree": 0}, "on_each_pair's_order": {"agree": 2, "disagree": 0, "too_close_to_tell": 1}}, "HSE06+rVV10 against r²SCAN+rVV10": {"on_each_member's_sign": {"agree": 3, "disagree": 0}, "on_each_pair's_order": {"agree": 2, "disagree": 0, "too_close_to_tell": 1}, "mean_difference": -0.367, "mean_absolute_difference_as_percent_of_the_mean_size": 6.5, "mean_absolute_difference_in_changes_between_members_as_percent_of_their_mean_size": 8.1}, "rev-vdW-DF2 against r²SCAN+rVV10": {"on_each_member's_sign": {"agree": 3, "disagree": 0}, "on_each_pair's_order": {"agree": 2, "disagree": 0, "too_close_to_tell": 1}, "mean_difference": 0.24, "mean_absolute_difference_as_percent_of_the_mean_size": 4.3, "mean_absolute_difference_in_changes_between_members_as_percent_of_their_mean_size": 33.1}, "RPBE against r²SCAN+rVV10": {"on_each_member's_sign": {"agree": 3, "disagree": 0}, "on_each_pair's_order": {"agree": 2, "disagree": 0, "too_close_to_tell": 1}, "mean_difference": -0.857, "mean_absolute_difference_as_percent_of_the_mean_size": 15.3, "mean_absolute_difference_in_changes_between_members_as_percent_of_their_mean_size": 33.1}}}]}